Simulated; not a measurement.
{"formula": "LaRuSb2", "space_group": "P4/nmm", "property": "optical response and colour of a metal", "method": {"name": "r²SCAN+rVV10", "program": "dft", "known_error": "In our tests on 21 metals, its reflectance near 633 nm missed the measured one by 4 percentage points in the median, but by 19 to 28 in copper, TiN and AuAl₂, and in an earlier test by 38 in VN."}, "notes": ["The spectrum is that of independent particles, without local fields or spin–orbit coupling. The free electrons' damping isn't calculated, but taken as 0.1 eV. The transitions between bands are smeared by 0.1 eV, and their lifetimes, which would smooth peaks and dips, are left out.", "A reflectance is a flat surface's at normal incidence, and the colour is that of its mirror reflection in daylight. They and ε are means over polarisations. The film is free-standing and has that mean ε, and the sunlight is AM1.5G. The sphere is far smaller than the wavelength, and a value for a range is a mean over photon energy.", "r²SCAN+rVV10 misplaces the f levels of La, so the transitions from or to them are unreliable.", "The lowest plasmon is taken as the first energy at which ε₁ rises through zero with an ε₂ under 2, or under 5 if that zero is sharp. The strongest peak of energy loss can lie far higher. Over 8 eV ε₁ often grazes zero, so the plasmon can be many eV wide, and another zero could have counted. Its energy hasn't been tested against measurement."], "values": {"unscreened_plasma_energy_of_free_electrons_eV": 3.93, "least_unscreened_plasma_energy_over_polarisations_eV": 2.17, "polarisation_of_plasmon_and_onset": "across c", "lowest_plasmon_eV": 15.46, "interband_onset_eV": null, "reflectance_percent": {"450 nm": 45, "550 nm": 46, "633 nm": 52, "650 nm": 53}, "permittivity_at_633_nm": {"ε1": -4.8, "ε2": 13}, "interband_ε2": {"0.5 eV": 66, "0.75 eV": 48, "1 eV": 35, "1.25 eV": 24, "1.5 eV": 19, "2 eV": 12, "3 eV": 8.3, "5 eV": 8.8}, "plasmonic_quality_−ε1/ε2_at_633_nm": 0.36, "colour_CIELAB": {"L*": 74, "a*": 2, "b*": 3, "C*": 3}, "sunlight_absorbed_by_an_opaque_piece_percent": 44, "daylight_through_a_10_nm_film_percent": 36, "width_of_hyperbolic_range_eV": 0.0, "absorption_of_a_small_sphere_in_water_um2_per_um3": {"400 to 700 nm": 19, "700 to 1350 nm": 6.7}, "mean_interband_ε2_from_800_to_2500_nm": 36}, "structure": {"origin_choice": 2, "cell": {"a": 4.428, "c": 10.21}, "sites": [["La", "2c", 0.25, 0.25, 0.2482], ["Ru", "2a", 0.75, 0.25, 0], ["Sb", "2b", 0.75, 0.25, 0.5], ["Sb", "2c", 0.25, 0.25, 0.8644]], "relaxed_in": "r²SCAN+rVV10", "starting_structure": "a calculated one from the Alexandria database"}, "ground_state": {"method": "r²SCAN+rVV10", "program": "dft", "energy_above_hull_meV_per_atom": 63, "magnetic_order": "none"}, "notes_on_the_results": {"notes": ["The free electrons' plasma energy is 3.93 eV (4.6 across c and 2.2 along c). The plasmon is given for light polarised across c, where the crystal conducts best. That polarisation's ε₁ first rises through zero at 3.37 eV, but with an ε₂ of 8.7 that is too damped to count as a plasmon. The lowest zero that is sharp, or has little loss, is the plasmon at 15.46 eV.", "Up to 8 eV, the mean ε₂ of the transitions between bands has local peaks of 11 at 4.5 eV and 7.3 at 7.3 eV. For light polarised across c, the ε₂ of the transitions between bands is already over 1 at 0.3 eV, the lowest energy that is looked at, so no onset is given. A clear window, in which it stays under 1 just above the plasmon, is looked for only where the plasmon lies under 5 eV.", "At 633 nm, by axis, ε is −8.4 + 16i across c and 2.6 + 6.6i along c. Depending on the polarisation, it reflects 63% across c and 29% along c, a contrast of 33 points by the unrounded values.", "The absorption of a small sphere of it in water has no strong, clear peak between 0.5 and 5 eV, but rises to 57 μm² per μm³ by 5 eV. The sphere's plasmon needs ε₁ near −3.5 and a small ε₂.", "From 1.75 eV to 3.37 eV, ε₁ is negative for one polarisation and positive for another, and that is the widest of several such stretches. But to count as hyperbolic it has to be larger in size than ε₂ in both, and no such range is 0.05 eV wide. Within that stretch it comes nearest at 2.00 eV, where ε is −7.7 + 15i across c and 3.2 + 6.3i along c."]}, "run_times": {"this_property": ["r²SCAN+rVV10 single point with independent-particle optics (8 atoms, 294 k-points, 147-point k-mesh for the optics, 148 bands, k·p interpolation between the k-points): 93 s on 4 vCPUs (AMD EPYC)."]}}